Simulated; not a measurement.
{"formula": "Y8NiSn2", "space_group": "C2/m", "property": "optical response and colour of a metal", "method": {"name": "r²SCAN", "program": "dft", "known_error": "In our tests on 21 metals, its reflectance near 633 nm missed the measured one by 4 percentage points in the median, but by 19 to 28 in copper, TiN and AuAl₂, and in an earlier test by 38 in VN."}, "notes": ["The spectrum is that of independent particles, without local fields or spin–orbit coupling. The free electrons' damping isn't calculated, but taken as 0.1 eV. The transitions between bands are smeared by 0.1 eV, and their lifetimes, which would smooth peaks and dips, are left out.", "A reflectance is a flat surface's at normal incidence, and the colour is that of its mirror reflection in daylight. They and ε are means over polarisations. The film is free-standing and has that mean ε, and the sunlight is AM1.5G. The sphere is far smaller than the wavelength, and a value for a range is a mean over photon energy.", "The lowest plasmon is taken as the first energy at which ε₁ rises through zero with an ε₂ under 2, or under 5 if that zero is sharp. The strongest peak of energy loss can lie far higher. Over 8 eV ε₁ often grazes zero, so the plasmon can be many eV wide, and another zero could have counted. Its energy hasn't been tested against measurement."], "values": {"unscreened_plasma_energy_of_free_electrons_eV": 1.67, "least_unscreened_plasma_energy_over_polarisations_eV": 1.44, "polarisation_of_plasmon_and_onset": "in the direction in which the crystal conducts best", "lowest_plasmon_eV": 12.9, "interband_onset_eV": null, "reflectance_percent": {"450 nm": 46, "550 nm": 47, "633 nm": 49, "650 nm": 50}, "permittivity_at_633_nm": {"ε1": -0.21, "ε2": 15}, "interband_ε2": {"0.5 eV": 54, "0.75 eV": 43, "1 eV": 34, "1.25 eV": 26, "1.5 eV": 21, "2 eV": 15, "3 eV": 11, "5 eV": 5.9}, "plasmonic_quality_−ε1/ε2_at_633_nm": 0.01, "colour_CIELAB": {"L*": 74, "a*": 2, "b*": 2, "C*": 2}, "sunlight_absorbed_by_an_opaque_piece_percent": 47, "daylight_through_a_10_nm_film_percent": 32, "width_of_hyperbolic_range_eV": 0.0, "absorption_of_a_small_sphere_in_water_um2_per_um3": {"400 to 700 nm": 19, "700 to 1350 nm": 6.1}, "mean_interband_ε2_from_800_to_2500_nm": 34}, "structure": {"cell": {"a": 19.062, "b": 4.847, "c": 6.846, "beta": 101.66}, "sites": [["Y", "4i", 0.0923, 0, 0.4832], ["Y", "4i", 0.1421, 0, 0.0129], ["Y", "4i", 0.2811, 0, 0.6749], ["Y", "4i", 0.4872, 0, 0.2156], ["Ni", "2a", 0, 0, 0], ["Sn", "4i", 0.3194, 0, 0.2378]], "relaxed_in": "r²SCAN", "starting_structure": "a calculated one from the Alexandria database"}, "ground_state": {"method": "r²SCAN", "program": "dft", "energy_above_hull_meV_per_atom": 113, "magnetic_order": "none"}, "notes_on_the_results": {"notes": ["The free electrons' plasma energy is 1.67 eV (1.9 nearly perpendicular to the ab plane, 1.6 along b and 1.4 at 5° from a). The plasmon is given for light polarised in the direction in which the crystal conducts best. That polarisation's ε₁ first rises through zero at 0.18 eV, but with an ε₂ of 149 that is too damped to count as a plasmon. The lowest zero that is sharp, or has little loss, is the plasmon at 12.90 eV.", "For light polarised in the direction in which the crystal conducts best, the ε₂ of the transitions between bands is already over 1 at 0.3 eV, the lowest energy that is looked at, so no onset is given. A clear window, in which it stays under 1 just above the plasmon, is looked for only where the plasmon lies under 5 eV.", "At 633 nm, by axis, ε is −3.1 + 16i at 13° from c, 1.1 + 13i at 25° from a and 1.3 + 16i along b. Depending on the polarisation, the reflectance runs from 46 to 53%, a contrast of 8 points by the unrounded values.", "The absorption of a small sphere of it in water has no strong, clear peak between 0.5 and 5 eV, but rises to 81 μm² per μm³ by 5 eV. The sphere's plasmon needs ε₁ near −3.5 and a small ε₂.", "From 1.80 eV to 3.25 eV, ε₁ is negative for one polarisation and positive for another, and that is the widest of several such stretches. But to count as hyperbolic it has to be larger in size than ε₂ in both, and no such range is 0.05 eV wide. Within that stretch it comes nearest at 2.24 eV, where ε is −2.0 + 13i at 5° from c and 1.7 + 12i nearly perpendicular to the bc plane."]}, "run_times": {"this_property": ["r²SCAN single point with independent-particle optics (11 atoms, 225 k-points, 198 bands, k·p interpolation between the k-points): 43 s on 16 vCPUs (AMD EPYC)."]}}